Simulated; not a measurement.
{"formula": "Ga3Ge", "space_group": "Pm-3m", "property": "orbital make-up of the electronic states", "method": {"name": "r²SCAN, with Löwdin's projections of the states", "program": "our DFT code", "known_error": "In our tests on 61 crystals, our DFT code and VASP agreed within 0.05 eV on a centre and 1 point on a share nine times in ten, but another choice of orbitals often changes a share by 10 to 60% of itself, and typically moves a centre by 0.1 eV, or by 0.3 for an early metal's d and 0.7 for a metal's p."}, "notes": ["Our DFT code projects the states on free atoms' orbitals, made orthogonal by Löwdin's method, and our own script averages over energy, so counts and shares are approximate.", "A shell's centre is the mean energy of the middle 80% of its filled states, over all its element's atoms, and its marks are the means around their 10% and 90% points. Its count includes its share of the bonds, so a formally empty shell has one too.", "Energies are from the Fermi level, and states are counted down to −17 eV. A shell may have gaps between its marks, so its centre is a mean and needn't be a level. Weight in a distant band can pull a mark far out, and the centre too.", "Densities of states are of both spins, and are converged to about 5%, except beside narrow peaks and in dips. Those at the Fermi level are averaged over about 0.1 eV, so beside a steep edge they take in its tail.", "The rest of the states lies in shells that aren't named, such as most elements' outer s, or in no orbital, as between the atoms."], "structure": {"cell": {"a": 4.172}, "sites": [["Ga", "3c", 0, 0.5, 0.5], ["Ge", "1a", 0, 0, 0]], "relaxed_in": "r²SCAN", "starting_structure": "a calculated one from the Materials Project"}, "values": {"filled_shells": {"Ga 4s": {"electrons_per_atom": 1.3, "centre_eV": -5.08, "lower_mark_eV": -10.0, "upper_mark_eV": -1.0}, "Ga 4p": {"electrons_per_atom": 1.7, "centre_eV": -4.76, "lower_mark_eV": -10.4, "upper_mark_eV": -0.8}, "Ge 4s": {"electrons_per_atom": 1.6, "centre_eV": -7.44, "lower_mark_eV": -11.3, "upper_mark_eV": -2.1}, "Ge 4p": {"electrons_per_atom": 2.4, "centre_eV": -3.84, "lower_mark_eV": -8.5, "upper_mark_eV": -0.6}}, "states_at_the_fermi_level_per_eV_per_atom": 0.37, "mean_states_per_eV_per_atom_in_ranges_from_the_fermi_level": {"−1.5 to 0 eV": 0.37, "−0.3 to 0 eV": 0.38, "0 to 0.3 eV": 0.37, "0 to 1.5 eV": 0.41}, "shares_at_the_fermi_level_percent": {"Ga 4p": 43, "Ga 4s": 25, "Ge 4p": 25, "Ge 4s": 5, "the rest": 3}, "states_at_the_fermi_level_per_eV_per_atom_of_its_element": {"Ga 4s": 0.12, "Ga 4p": 0.21, "Ge 4s": 0.068, "Ge 4p": 0.37}}, "ground_state": {"method": "r²SCAN", "program": "our DFT code", "energy_above_hull_meV_per_atom": 248, "magnetic_order": "none"}, "notes_on_the_results": {"notes": ["Within 1.5 eV of the Fermi level the density of states, per eV and atom and averaged over about 0.1 eV, is highest (0.50) at +0.45 eV. Within 1.5 eV of the Fermi level it is lowest (0.33) at −1.40 eV."]}, "run_times": {"this_property": ["Our DFT code, r²SCAN single point with density of states (4 atoms, 9×9×9 k-mesh, 16×16×16 k-mesh for the density of states): 10 s on 4 vCPUs (AMD EPYC)."]}}